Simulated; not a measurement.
{"formula": "Sr4AlTaO8", "space_group": "Cmmm", "property": "vacancy", "of": {"defect": "Al vacancy", "charge": 0}, "method": {"name": "r²SCAN supercell, relaxed in a fixed cell", "program": "dft", "known_error": "In 25 pure metals the vacancy's energy was 0.3 eV from the measured one on average and up to 1.1 eV off, and five vacancies other than O's in compounds with a gap were 0.2 to 1.1 eV too low; no alloy or metallic compound was checked, and of magnetic compounds only two oxides, whose O vacancies were 0.3 and 0.9 eV too high."}, "notes": ["It is in a supercell of 84 atoms that repeats every 10.9 Å.", "In the compound the chemical potential of Al is at most its element's, and wherever it is lower, the vacancy costs less by as much.", "Only the neutral defect was calculated, though in a crystal with a gap a charged one may cost less.", "The values leave out spin–orbit coupling.", "The remaining notes are on the crystal's structure and ground state.", "In a wide-gap oxide of Ti, V, Nb, Ta, Mo or W, the gap in r²SCAN is typically 0 to 15% below the measured edge of absorption, by our tests."], "caution": "Some of these results are doubtful; see the notes after them.", "structure": {"cell": {"a": 5.476, "b": 12.657, "c": 5.464}, "sites": [["Sr", "4i", 0, 0.3502, 0], ["Sr", "4j", 0, 0.1448, 0.5], ["Al", "2a", 0, 0, 0], ["Ta", "2c", 0.5, 0, 0.5], ["O", "4i", 0, 0.1555, 0], ["O", "4j", 0, 0.3405, 0.5], ["O", "8o", 0.2461, 0, 0.2469]], "relaxed_in": "r²SCAN", "starting_structure": "a guess, made by putting other elements into another crystal's structure, and relaxing or resizing it with learned potentials"}, "values": {"formation_energy_with_its_atom_put_in_its_element_eV": 12.42, "the_same_with_no_atom_moved_eV": 13.94, "element_as": "fcc Al (space group Fm-3m)", "change_of_net_moment_muB": 3.0}, "ground_state": {"method": "r²SCAN", "program": "dft", "energy_above_hull_meV_per_atom": 0, "magnetic_order": "none"}, "notes_on_the_results": {"notes": ["Relaxing moves the nearest atoms: 6 O by 0.09 to 0.27 Å outwards.", "The crystal's gap in r²SCAN is 3.93 eV, and the vacancy leaves 2.0 empty states in it, about 0.4 eV above the valence band, and 1.0 holes in the valence band or near it. Electrons or holes crowd the band of so small a cell, and an estimate of that, 0.16 eV, has been taken off the energy. Even so, the vacancy's energy can lie 0.5 eV from a lone one's.", "Many real oxides, nitrides and halides trap a hole on one or two anions beside a cation's vacancy, and a functional without exact exchange tends to spread it. So such a vacancy's empty levels may lie much deeper in the gap, and nothing here shows that it is a shallow acceptor.", "A learned potential (PET-OMat) gave DFT its first guess. It also pushed the atoms around this vacancy to look for other minima, and the lowest that it reached in that way led DFT to a higher form. Six further starting structures for DFT had a new bond between two of the vacancy's anions, or one anion moved into the empty site. Those gave no clearly lower form. Also relaxed: the same site from a pushed guess, 0.30 eV higher (its largest move is O's 1.02 Å and its shortest new contact is O–O at 1.48 Å); the same site from a starting structure with bonded anions, 1.49 eV higher (its largest move is O's 0.62 Å, its shortest new contact is O–O at 1.51 Å and its highest filled level lies about 0.4 eV above the valence band); the same site from a starting structure with bonded anions, 1.61 eV higher (its largest move is O's 0.62 Å, its shortest new contact is O–O at 1.51 Å and its highest filled level lies about 0.4 eV above the valence band)."]}, "run_times": {"this_property": ["The learned potential PET-OMat, relaxations of a supercell with a vacancy (83 atoms, 1 defect position): 67 s on 16 vCPUs (AMD EPYC).", "r²SCAN relaxation in a fixed cell, 17 runs (8 k-points): from 20 s (84 atoms, 5 steps) to 3.3 min (83 atoms, spin-polarised, 13 steps) on 16 vCPUs (AMD EPYC), summing to 25 min.", "r²SCAN single point, 19 runs (83 atoms, spin-polarised): from 22 s (8 k-points) to 90 s (16 k-points) on 16 vCPUs (AMD EPYC), summing to 15 min.", "r²SCAN single point, 2 runs (14 atoms): 7 s (48 k-points) and 8 s (96 k-points) on 4 vCPUs (AMD EPYC).", "Together these used 11 vCPU-hours.", "Its runs, timed or not, include those on the perfect crystal, but not any shared ones behind its element's energy."]}}